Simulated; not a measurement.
{"formula": "Li7TaO6", "space_group": "R3", "property": "core-level binding energy in X-ray photoemission", "of": {"line": "O 1s"}, "method": {"name": "HSE06 without the valence electrons' spin–orbit coupling, with a core electron taken out of one atom in a supercell of 112 atoms, and the valence electrons relaxed (ΔSCF)", "program": "dft", "known_error": "In our tests without moments, this calculation in HSE06 missed 25 measured lines of B to Ti by 0.45 eV on average, mostly on the low side."}, "notes": ["The hole leaves the supercell charged. The DFT code adds 0.64 eV for its periodic images, with the electrons' permittivity of 3.2 to 3.3 that it gives in r²SCAN.", "Counted from the valence band's top, an energy tells as much of that top as of the atom's charge, and a spectrum that is counted from the Fermi level would lie higher.", "The sites of O are numbered as the structure lists them, and a value without a site is the mean over its atoms.", "The energies are the calculation's own, with no measured line to set their scale. In the supercell, the DFT code's search for a lower state of the electrons was off. Satellites, vibrations and surfaces are left out.", "The remaining notes are on the crystal's structure and ground state.", "In a wide-gap oxide of Ti, V, Nb, Ta, Mo or W, the gap in r²SCAN is typically 0 to 15% below the measured edge of absorption, by our tests."], "values": {"binding_energy_from_the_valence_band_top_eV": 526.52, "binding_energy_from_the_valence_band_top_by_site_eV": {"O1": 526.5, "O2": 526.53}, "counted_from": "the valence band's top"}, "structure": {"cell": {"a": 5.516, "c": 14.576}, "sites": [["Li", "3a", 0, 0, 0], ["Li", "9b", 0.0061, 0.3893, 0.4619], ["Li", "9b", 0.0161, 0.729, 0.5641], ["Ta", "3a", 0, 0, 0.3476], ["O", "9b", 0.0487, 0.6766, 0.095], ["O", "9b", 0.0556, 0.3538, 0.9322]], "relaxed_in": "r²SCAN", "starting_structure": "a calculated one from the Materials Project"}, "ground_state": {"method": "r²SCAN", "program": "dft", "energy_above_hull_meV_per_atom": 35, "magnetic_order": "none"}, "notes_on_the_results": {"notes": ["The same calculation in plain r²SCAN gives a mean of 527.96 eV. Part of that difference is the core's own, and alike in all of the element's crystals."]}, "run_times": {"this_property": ["HSE06 single point (14 atoms, 32 k-points): 11 s on 16 vCPUs (AMD EPYC).", "r²SCAN DFPT permittivity and Born charges with their ground state (14 atoms, 4×4×4 k-mesh, 4×4×4 k-mesh for the field's response in a reduced basis): 65 s on 16 vCPUs (Intel Xeon).", "pydefect, image-charge correction: 2 s on 4 vCPUs (AMD EPYC).", "HSE06 ΔSCF core-level binding energy from a ground state and a spin-polarised core-hole run, 2 runs (112 atoms, 4 k-points): 15 to 16 min each on 32 vCPUs (AMD EPYC).", "r²SCAN single point (14 atoms, 32 k-points): 2 s on 4 vCPUs (AMD EPYC).", "r²SCAN ΔSCF core-level binding energy from a ground state and a spin-polarised core-hole run, 2 runs (112 atoms, 4 k-points): 2.0 to 2.2 min each on 16 vCPUs (Intel Xeon).", "Together these used 18 vCPU-hours."]}}